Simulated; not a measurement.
{"formula": "RhPt6Sn", "space_group": "P4/mmm", "property": "Bader charges", "method": {"name": "r²SCAN, with Bader's analysis of the density", "program": "our DFT code", "known_error": "In our tests on over 100 crystals, our DFT code's and VASP's mean charges of an element differed by 0.01 e in the median, and by about 0.3 e at most, in perchlorates, where our DFT code's match a calculation with all the electrons."}, "notes": ["Sites are numbered by element in the order of the structure's list, and are given only where an element's atoms differ by 0.05 e or more.", "A Bader charge is not an oxidation state: in a salt it's usually smaller, and in an alloy it also counts how the atoms share the space.", "Our own script averages the atoms' charges, and gives any maximum of the density on a bond between two like atoms of a non-metal or metalloid to those atoms.", "Electrons between the atoms, as in an electride, count as an atom's unless the density has a maximum there.", "The values leave out spin–orbit coupling.", "The remaining notes are on the crystal's structure and ground state.", "The magnetic orders were compared without spin–orbit coupling, which is strong on Rh, and can change which is lowest.", "r²SCAN can give a metal moments that are too large, or that the real one lacks, and can choose the wrong order."], "structure": {"cell": {"a": 3.974, "c": 7.939}, "sites": [["Rh", "1a", 0, 0, 0], ["Pt", "1c", 0.5, 0.5, 0], ["Pt", "1d", 0.5, 0.5, 0.5], ["Pt", "4i", 0, 0.5, 0.2436], ["Sn", "1b", 0, 0, 0.5]], "relaxed_in": "r²SCAN", "starting_structure": "a calculated one from the Alexandria database"}, "values": {"mean_charges_e": {"Rh": 0.33, "Pt": -0.26, "Sn": 1.24}, "charges_of_unlike_sites_e": {"Pt1": -0.1, "Pt2": -0.43, "Pt3": -0.26}, "mean_basin_volumes_Å3": {"Rh": 13.6, "Pt": 16.4, "Sn": 13.3}}, "ground_state": {"method": "r²SCAN", "program": "our DFT code", "energy_above_hull_meV_per_atom": 51, "magnetic_order": "antiferromagnetic"}, "run_times": {"this_property": ["Our DFT code, r²SCAN single point with Bader charges (16 atoms, 392 k-points, spin-polarised): 39 s on 16 vCPUs (AMD EPYC)."]}}